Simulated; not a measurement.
{"formula": "Au2Te3Se", "space_group": "P-1", "property": "band gap", "method": {"name": "HSE06, without phonons or spin–orbit coupling, but for the values that name the coupling", "program": "dft", "known_error": "In our tests HSE06 closed several narrow gaps, of up to 0.3 eV, and an optical one of 0.75 eV. A zero can also be false where the real crystal has a lower symmetry."}, "notes": ["The calculation keeps the crystal's symmetry, so it could miss a gap that needs orbitals or charges to order, or atoms to pair."], "structure": {"cell": {"a": 6.602, "b": 6.637, "c": 8.369, "alpha": 68.47, "beta": 71.12, "gamma": 65.65}, "sites": [["Au", "2i", 0.2437, 0.2545, 0.3756], ["Au", "2i", 0.2546, 0.2509, 0.8706], ["Te", "2i", 0.06, 0.7242, 0.2925], ["Te", "2i", 0.3969, 0.7837, 0.4818], ["Te", "2i", 0.4458, 0.7853, 0.95], ["Se", "2i", 0.0982, 0.6966, 0.7776]], "relaxed_in": "r²SCAN+rVV10", "starting_structure": "a calculated one from the Alexandria database"}, "values": {"band_gap_eV": 0.0, "band_gap_with_spin_orbit_eV": 0.0}, "ground_state": {"method": "r²SCAN+rVV10", "program": "dft", "energy_above_hull_meV_per_atom": 53, "band_gap_eV": 0.0, "band_gap_with_spin_orbit_eV": 0.0, "magnetic_order": "none"}, "notes_on_the_results": {"notes": ["When HSE06 is made self-consistent with spin–orbit coupling, there is still no gap."]}, "run_times": {"this_property": ["HSE06 single point with band energies (12 atoms, 48 k-points, bands at 12 k-points): 70 s on 16 vCPUs (Intel Xeon).", "r²SCAN+SOC single point with band energies (12 atoms, 100 k-points, with a search for the band edges over many further k-points): 76 s on 16 vCPUs (Intel Xeon).", "HSE06+SOC single point with band energies (12 atoms, 48 k-points, bands at 5 k-points): 17 min on 16 vCPUs (Intel Xeon).", "r²SCAN single point (12 atoms, 48 k-points): 22 s on 4 vCPUs (Intel Xeon).", "r²SCAN single point (12 atoms, 320 k-points): 35 s on 16 vCPUs (Intel Xeon).", "r²SCAN single point with band energies (12 atoms, 168 k-points, bands at 434 k-points): 50 s on 16 vCPUs (Intel Xeon).", "Together these used 5.5 vCPU-hours."]}}